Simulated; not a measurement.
{"formula": "C30H8F10N4", "space_group": "P-1", "property": "electric field gradients and quadrupole couplings", "method": {"name": "r²SCAN+rVV10", "program": "dft", "known_error": "In our tests on 74 crystals, 83 quadrupole couplings of various elements lay typically 10% from the measured ones, and within 25% four times in five, though small ones can be far off."}, "notes": ["The gradients are for atoms at rest. Vzz is the tensor's principal value of largest size. A coupling is the size of eQVzz/h, for the isotope's tabulated quadrupole moment Q (Stone, IAEA, INDC(NDS)-0833, 2021). A site's number counts its element's sites in the structure's order.", "Our tests had no ²H, and no ¹⁴N in a molecule. Where water or a CH₃, NH₃ or NH₄ group turns, a measured coupling is an average, and can be far smaller."], "caution": "Some of these results are doubtful; see the notes after them.", "structure": {"cell": {"a": 5.834, "b": 7.285, "c": 13.109, "alpha": 86.86, "beta": 85.4, "gamma": 73.1}, "sites": [["C", "2i", 0.006, 0.0588, 0.1442], ["C", "2i", 0.0681, 0.9845, 0.043], ["C", "2i", 0.2119, 0.9841, 0.2011], ["C", "2i", 0.2116, 0.6029, 0.6679], ["C", "2i", 0.2081, 0.8141, 0.8154], ["C", "2i", 0.2189, 0.4403, 0.0941], ["C", "2i", 0.2196, 0.7763, 0.7044], ["C", "2i", 0.225, 0.5714, 0.5639], ["C", "2i", 0.2477, 0.7151, 0.4936], ["C", "2i", 0.245, 0.9171, 0.6318], ["C", "2i", 0.2595, 0.8886, 0.5276], ["C", "2i", 0.3685, 0.4028, 0.1727], ["C", "2i", 0.3886, 0.8713, 0.1398], ["C", "2i", 0.4109, 0.7268, 0.8664], ["C", "2i", 0.4562, 0.7545, 0.9705], ["H", "2i", 0.036, 0.5319, 0.0928], ["H", "2i", 0.2277, 0.0148, 0.2792], ["H", "2i", 0.3305, 0.4592, 0.2486], ["H", "2i", 0.4304, 0.2111, 0.847], ["N", "2i", 0.3053, 0.8685, 0.0442], ["N", "2i", 0.3251, 0.3426, 0.0068], ["F", "2i", 0.1914, 0.4603, 0.7327], ["F", "2i", 0.2194, 0.403, 0.531], ["F", "2i", 0.2615, 0.686, 0.3937], ["F", "2i", 0.2587, 0.0849, 0.6625], ["F", "2i", 0.2845, 0.0262, 0.4597]], "relaxed_in": "r²SCAN+rVV10", "starting_structure": "a measured one from the Crystallography Open Database"}, "values": {"sites": {"C1": {"Vzz_1e21_V_per_m2": -1.2, "asymmetry": 0.98}, "C2": {"Vzz_1e21_V_per_m2": -2.08, "asymmetry": 0.55}, "C3": {"Vzz_1e21_V_per_m2": 2.13, "asymmetry": 0.42}, "C4": {"Vzz_1e21_V_per_m2": 3.83, "asymmetry": 0.69}, "C5": {"Vzz_1e21_V_per_m2": 2.51, "asymmetry": 0.87}, "C6": {"Vzz_1e21_V_per_m2": -2.71, "asymmetry": 0.8}, "C7": {"Vzz_1e21_V_per_m2": 0.98, "asymmetry": 0.15}, "C8": {"Vzz_1e21_V_per_m2": 4.29, "asymmetry": 0.36}, "C9": {"Vzz_1e21_V_per_m2": 4.13, "asymmetry": 0.52}, "C10": {"Vzz_1e21_V_per_m2": 3.88, "asymmetry": 0.66}, "C11": {"Vzz_1e21_V_per_m2": 4.41, "asymmetry": 0.33}, "C12": {"Vzz_1e21_V_per_m2": -1.24, "asymmetry": 0.91}, "C13": {"Vzz_1e21_V_per_m2": -3.17, "asymmetry": 0.2}, "C14": {"Vzz_1e21_V_per_m2": 1.63, "asymmetry": 0.74}, "C15": {"Vzz_1e21_V_per_m2": -1.99, "asymmetry": 0.3}, "H1": {"Vzz_1e21_V_per_m2": 2.79, "asymmetry": 0.07, "isotope": "2H", "quadrupole_coupling_size_MHz": 0.193, "highest_NQR_line_MHz": 0.148}, "H2": {"Vzz_1e21_V_per_m2": 3.0, "asymmetry": 0.06, "isotope": "2H", "quadrupole_coupling_size_MHz": 0.207, "highest_NQR_line_MHz": 0.159}, "H3": {"Vzz_1e21_V_per_m2": 3.02, "asymmetry": 0.08, "isotope": "2H", "quadrupole_coupling_size_MHz": 0.209, "highest_NQR_line_MHz": 0.161}, "H4": {"Vzz_1e21_V_per_m2": 2.94, "asymmetry": 0.07, "isotope": "2H", "quadrupole_coupling_size_MHz": 0.203, "highest_NQR_line_MHz": 0.156}, "N1": {"Vzz_1e21_V_per_m2": -4.93, "asymmetry": 0.33, "Vzz_axis": "at 89° to its shortest bond (to C)", "isotope": "14N", "quadrupole_coupling_size_MHz": 2.44, "highest_NQR_line_MHz": 2.03}, "N2": {"Vzz_1e21_V_per_m2": -7.87, "asymmetry": 0.12, "Vzz_axis": "at 52° to its shortest bond (to C)", "isotope": "14N", "quadrupole_coupling_size_MHz": 3.89, "highest_NQR_line_MHz": 3.03}, "F1": {"Vzz_1e21_V_per_m2": 28.8, "asymmetry": 0.17}, "F2": {"Vzz_1e21_V_per_m2": 29.1, "asymmetry": 0.13}, "F3": {"Vzz_1e21_V_per_m2": 28.9, "asymmetry": 0.14}, "F4": {"Vzz_1e21_V_per_m2": 28.7, "asymmetry": 0.16}, "F5": {"Vzz_1e21_V_per_m2": 29.1, "asymmetry": 0.11}}}, "ground_state": {"method": "r²SCAN+rVV10", "program": "dft", "energy_above_hull_meV_per_atom": 362, "magnetic_order": "none"}, "notes_on_the_results": {"notes": ["By Löwdin's projections, N1's p orbital along the axis of Vzz holds 1.45 electrons, and the two across it 1.19 each on average; N2's p orbital along the axis of Vzz holds 1.57 electrons, and the two across it 1.18 each on average. These counts move charge from anions to cations, so they compare only between sites with like neighbours, and to about 0.03 electron. In our tests such counts followed large changes of a gradient, but not always those of about 10%.", "Where the asymmetry is near 1, Vzz's sign and axis say little.", "The remaining notes are on the crystal's structure and ground state.", "In our tests on crystals of molecules, so narrow a gap in r²SCAN+rVV10 was typically 25 to 40% narrower than HSE06's, which may itself be too narrow."]}, "run_times": {"this_property": ["r²SCAN+rVV10 single point with electric field gradients (52 atoms, 80 k-points): 26 s on 16 vCPUs (AMD EPYC).", "r²SCAN+rVV10 single point (52 atoms, 80 k-points): 37 s on 16 vCPUs (AMD EPYC).", "Together these used 17 vCPU-minutes."]}}